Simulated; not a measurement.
{"formula": "La6Sc2Mg", "space_group": "C2/m", "property": "magnetic ground state among collinear orders", "method": {"name": "r²SCAN", "program": "dft", "known_error": "On metals with no moment on V to Ni or in an f shell in our tests, it told rightly whether a magnet has a net moment or is an antiferromagnet in 4 of 7, gave moments to 7 of 18 that have no magnetic order, and made weak magnets' moments several times too large. Its competing phases and elements may have used any of our builds. Put on one zero, their energies agreed within 0.13 meV per atom in nine of ten, but about one magnetic run in fifty ended in another state."}, "notes": ["The moments are spins alone, and a site's is that within a sphere whose radius is about 0.4 of its atom's shortest bond.", "A label such as La1 counts that element's sites, in the structure's order."], "caution": "Some of these results are doubtful; see the notes after them.", "values": {"magnetic_order": "antiferromagnetic", "kind_of_order_is_decided_in_this_method": true, "net_moment_μB_per_formula_unit": 0.0, "site_moments_μB": {"La1": [0.04, -0.04], "La2": [0.1, -0.1], "La3": [0.06, -0.06], "Sc": [0.49, -0.49]}, "list_of_orders": [{"order": "the ground state's order (spins opposed in 1/3 of the Sc–Sc pairs at 3.55 Å and none at 5.03 Å)", "energy_meV_per_magnetic_atom": -14.3}, {"order": "weak moments", "energy_meV_per_magnetic_atom": -13.2}, {"order": "spins opposed in all of the Sc–Sc pairs at 3.55 Å and none at 5.03 Å (0.2 μB on Sc)", "energy_meV_per_magnetic_atom": -12.9}, {"order": "spins opposed in 1/3 of the Sc–Sc pairs at 3.55 Å and all at 5.03 Å (0.2 μB on Sc)", "energy_meV_per_magnetic_atom": -5.0}, {"order": "parallel spins (0.2 μB on Sc)", "energy_meV_per_magnetic_atom": 0}]}, "structure": {"cell": {"a": 11.442, "b": 5.012, "c": 10.818, "beta": 108.12}, "sites": [["La", "4i", 0.0018, 0, 0.3398], ["La", "4i", 0.3284, 0, 0.7696], ["La", "4i", 0.3276, 0, 0.1107], ["Sc", "4i", 0.3312, 0, 0.4502], ["Mg", "2a", 0, 0, 0]], "relaxed_in": "r²SCAN", "starting_structure": "a calculated one from the Alexandria database"}, "ground_state": {"method": "r²SCAN", "program": "dft", "energy_above_hull_meV_per_atom": 63}, "notes_on_the_results": {"notes": ["By their coarse meshes of k-points, the list's energies can be several meV off.", "Spins are parallel out to 3.48 Å, and opposed in all of the Sc–Sc pairs at 3.67 Å and in none at 5.01 Å. The spins form alternating (101) layers, 3.3 Å apart. DFT often gives a metal weak moments that the real one lacks, so this one's may not be real.", "This is the lowest state found from 11 collinear starts. The list's distances and energies, per Sc, are from rougher runs with fewer k-points, on the structure relaxed from parallel spins. With the two compared states relaxed and with the full k-points, this state lies 18.1 meV per Sc below parallel spins. The list leaves out the state without moments, which lies at +2.5."]}}